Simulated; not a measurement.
{"formula": "La2Au2Ga3", "space_group": "C2/m", "property": "optical response and colour of a metal", "method": {"name": "r²SCAN", "program": "dft", "known_error": "In our tests on 21 metals, its reflectance near 633 nm missed the measured one by 4 percentage points in the median, but by 19 to 28 in copper, TiN and AuAl₂, and in an earlier test by 38 in VN."}, "notes": ["The spectrum is that of independent particles, without local fields or spin–orbit coupling. The free electrons' damping isn't calculated, but taken as 0.1 eV. The transitions between bands are smeared by 0.1 eV, and their lifetimes, which would smooth peaks and dips, are left out.", "A reflectance is a flat surface's at normal incidence, and the colour is that of its mirror reflection in daylight. They and ε are means over polarisations. The film is free-standing and has that mean ε, and the sunlight is AM1.5G. The sphere is far smaller than the wavelength, and a value for a range is a mean over photon energy.", "r²SCAN puts the filled d bands of Au too high, so any transitions from them begin too low, in a true metal by some tenths of an eV. r²SCAN misplaces the f levels of La, so the transitions from or to them are unreliable.", "The lowest plasmon is taken as the first energy at which ε₁ rises through zero with an ε₂ under 2, or under 5 if that zero is sharp. The strongest peak of energy loss can lie far higher. Over 8 eV ε₁ often grazes zero, so the plasmon can be many eV wide, and another zero could have counted. Its energy hasn't been tested against measurement."], "structure": {"cell": {"a": 10.737, "b": 4.602, "c": 6.69, "beta": 110.16}, "sites": [["La", "4i", 0.3478, 0, 0.2238], ["Au", "4i", 0.3456, 0, 0.7355], ["Ga", "2a", 0, 0, 0], ["Ga", "4i", 0.0917, 0, 0.4166]], "relaxed_in": "r²SCAN", "starting_structure": "a calculated one from the Alexandria database"}, "values": {"unscreened_plasma_energy_of_free_electrons_eV": 3.89, "least_unscreened_plasma_energy_over_polarisations_eV": 3.74, "polarisation_of_plasmon_and_onset": "none, as they are those of the mean ε", "lowest_plasmon_eV": 12.62, "interband_onset_eV": null, "reflectance_percent": {"450 nm": 53, "550 nm": 60, "633 nm": 58, "650 nm": 58}, "permittivity_at_633_nm": {"ε1": -3.9, "ε2": 22}, "interband_ε2": {"0.5 eV": 74, "0.75 eV": 52, "1 eV": 39, "1.25 eV": 34, "1.5 eV": 26, "2 eV": 22, "3 eV": 11, "5 eV": 7.5}, "plasmonic_quality_−ε1/ε2_at_633_nm": 0.18, "colour_CIELAB": {"L*": 81, "a*": -2, "b*": 5, "C*": 6}, "sunlight_absorbed_by_an_opaque_piece_percent": 39, "daylight_through_a_10_nm_film_percent": 23, "width_of_hyperbolic_range_eV": 0.0, "absorption_of_a_small_sphere_in_water_um2_per_um3": {"400 to 700 nm": 17, "700 to 1350 nm": 5.0}, "mean_interband_ε2_from_800_to_2500_nm": 43}, "ground_state": {"method": "r²SCAN", "program": "dft", "energy_above_hull_meV_per_atom": 116, "magnetic_order": "none"}, "notes_on_the_results": {"notes": ["The free electrons' plasma energy is 3.89 eV (4.1 at 55° from c, 3.8 at 35° from a and 3.7 along b). With the transitions between bands, the lowest plasmon lies at 12.62 eV, where the mean ε₁ rises through zero and ε₂, with the free electrons' part, is 0.67.", "The mean ε₂ of the transitions between bands is already over 1 at 0.3 eV, the lowest energy that is looked at, so no onset is given. A clear window, in which it stays under 1 just above the plasmon, is looked for only where the plasmon lies under 5 eV.", "At 633 nm, by axis, ε is −9.7 + 25i at 45° from c, −2.9 + 24i along b and 1.0 + 16i at 24° from a. Depending on the polarisation, the reflectance runs from 49 to 65%, a contrast of 16 points.", "The absorption of a small sphere of it in water has no strong, clear peak between 0.5 and 5 eV, but rises to 70 μm² per μm³ by 5 eV. The sphere's plasmon needs ε₁ near −3.5 and a small ε₂.", "From 2.91 eV to 3.77 eV, ε₁ is negative for one polarisation and positive for another, and that is the widest of several such stretches. But to count as hyperbolic it has to be larger in size than ε₂ in both, and no such range is 0.05 eV wide. Within that stretch it comes nearest at 3.56 eV, where ε is −3.5 + 8.2i at 48° from c and 0.94 + 11i at 28° from a."]}, "run_times": {"this_property": ["r²SCAN single point with independent-particle optics (7 atoms, 480 k-points, 240-point k-mesh for the optics, 120 bands, k·p interpolation between the k-points): 1.9 min on 4 vCPUs (Intel Xeon)."]}}